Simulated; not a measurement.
{"material": "amorphous Ta₀.₇Si₀.₃O₁.₄₃N₀.₆₁ on InAlAs₂", "family": "amorphous insulators on silicon, germanium and other cubic channels", "design": {"channel": "InAlAs2", "host": "Ta", "guest": "Si", "share": 0.3, "nitrogen": 0.3}, "what": "band alignment of amorphous Ta₀.₇Si₀.₃O₁.₄₃N₀.₆₁ and InAlAs₂(001), as the mean of 10 stacks", "method": "A stack is periodic, with two abrupt interfaces on InAlAs₂(001), and has no native oxide, interlayer, hydrogen or fixed charge. Both of the channel's faces end in Al and In. The insulator has just enough extra anions to take the electrons of the faces' cut bonds. The channel is an unstrained, ordered cell of eight atoms, and not a random alloy. The insulator was melted and quenched between the faces by the learned potential PET-MAD, with every mass set to 25 u, under restraints that keep the channel whole, its back bonds free of anions, the anions apart and the film unpolarised. Then r²SCAN relaxed it for up to about eight steps at one k-point, with the channel's inner planes held, and lined up the two sides by the potentials at their atoms. The insulator's edges are medians over 6 cells of the glass alone, which PET-MAD quenched and r²SCAN relaxed. They are from PBE0 with 1/ε∞ of exact exchange, in one snapshot of PET-MAD's zero-point and 300 K vibrations. The channel's edges are HSE06's at r²SCAN's lattice, with the valence edge raised as spin–orbit coupling raises r²SCAN's. The code is our DFT code, but for the channel's lattice and spin–orbit shift and the glass's ε∞, which are VASP's. The optical permittivity is from r²SCAN in VASP.", "check_against_measurements": {"summary": "This method failed its check, against internal photoemission from one group on 12 channels and photoemission from seven groups on silicon. Between channels, a change in the insulator's conduction edge over the channel's valence edge was 0.68 eV off (root mean square), where 0.5 was allowed and predicting no change gives 0.70. A change of insulator was 0.69 eV off for electrons, against 0.64, and 0.87 for holes, against 0.92. Without silica, both were about twice as far off as predicting no change. Against internal photoemission, the conduction edges of insulators other than silica lay 0.5 eV too low on silicon, on average, and 0.5 eV too high on germanium. Barriers for holes were 0.7 eV too high on average, and Al₂O₃'s and HfO₂'s on silicon 0.9 to 2.3 eV too high. Nine of the alloy channels weren't compared, SiGe among them. The channel's gap, which the barrier for electrons subtracts, is unchecked, as are the density, the permittivity and the bonds.", "properties": {}}, "caveats": ["The potential feels no long-range field, and it sets where the ions near the interface end up, and so the interface's dipole. Melting eight pairs again in r²SCAN moved their mean barriers by up to 0.7 eV, and the standard errors leave that out.", "A stack has a gap if r²SCAN gives it over 0.3 eV at its one k-point. The others are averaged in, and the mean is unsound if they are the majority.", "By our own rule, a cell is partly crystallised if its cations' strongest Bragg peak is over half a perfect crystal's. Glassy ones have 0.15 to 0.4 of it, and some lie between.", "The hybrid's gaps of these glasses can miss those of real films by about 2 eV either way. Silica's is 9.9 eV against a measured 8.9 (Afanas'ev and Stesmans, 2000)."], "percent_of_stacks_with_a_gap": 100.0, "channel_gap_ev": 1.361, "values": {"electron_barrier_ev": 0.884, "hole_barrier_ev": 2.088, "insulator_gap_ev": 4.333, "density_g_cm3": 6.401, "optical_permittivity": 4.304}, "standard_errors_of_sampling": {"electron_barrier_ev": 0.134, "hole_barrier_ev": 0.113, "insulator_gap_ev": 0.097, "density_g_cm3": 0.096, "optical_permittivity": 0.082}, "standard_deviation_between_stacks_ev": 0.3, "with_the_glass_edges_from": {"r2scan": {"electron_barrier_ev": 0.312, "hole_barrier_ev": 1.342}, "hse06": {"electron_barrier_ev": 0.629, "hole_barrier_ev": 1.877}, "dielectric_dependent_pbe0_at_rest": {"electron_barrier_ev": 0.948, "hole_barrier_ev": 2.178}}, "partly_crystallised_but_counted_with_the_rest": {"stacks": "0 of 10", "cells_of_the_glass": "0 of 6"}, "definitions": "The barrier for holes is the channel's valence edge less the insulator's, and that for electrons is the insulator's conduction edge less the channel's. By our own rule, the glass's valence edge passes over one filled level for every 20 anions, which in oxides usually puts it 0.2 to 0.7 eV under the highest, and with nitrogen can put it further. Its conduction edge passes over up to as many empty levels that are spread over fewer than ten atoms.", "run_times": ["r²SCAN and HSE06 on the channel's crystal in our DFT code (8 atoms): 322 s on 16 vCPUs (Intel Xeon).", "melt, quench and vibrations of the glass with PET-MAD, 6 runs (104 atoms): 2,142 to 2,829 s each on 4 vCPUs (AMD EPYC).", "r²SCAN relaxation of the glass in our DFT code, 6 runs (104 atoms): 184 to 1,040 s each on 16 vCPUs (AMD EPYC, Intel Xeon).", "levels of the glass in our DFT code, once with HSE06 and twice with dielectric-dependent PBE0, 6 runs (104 atoms): 223 to 390 s each on 16 vCPUs (AMD EPYC, Intel Xeon).", "melt and quench of the insulator on the channel with PET-MAD, 10 runs (242 atoms): 664 to 1,554 s each on 16 vCPUs (AMD EPYC, Intel Xeon).", "r²SCAN relaxation of the stack in our DFT code, 10 runs (242 atoms): 220 to 844 s each on 16 vCPUs (AMD EPYC, Intel Xeon)."]}